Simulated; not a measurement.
{"formula": "Sc3IrGa3Ge2", "space_group": "P-62m", "property": "relaxed structure and formation energy", "method": {"name": "r²SCAN", "program": "dft", "known_error": "On alloys and other crystals with few anions or none in our tests, it missed measured formation enthalpies by 0.05 eV per atom and volumes by 1.5% on average. Its competing phases and elements may have used one too. Put on one zero, their energies agreed within 0.13 meV per atom in nine of ten, but about one magnetic run in fifty ended in another state."}, "notes": ["A learned potential took the relaxation's first steps, and DFT finished it. No distortion of lower symmetry was looked for, except any that an order of spins or orbitals brings, so the crystal may be unstable against one.", "The values with spin–orbit coupling rest on a further run, with no atom moved. All the others leave it out.", "The hull is built from a list of measured and predicted phases of these elements, in the same method. Most of those were relaxed by a learned potential and then loosely by DFT, which in a few left the potential's cell as it was.", "In our tests the cohesive energies of 22 transition metals missed by 0.4 eV per atom on average, and a compound carries its elements' errors in proportion.", "The states at the Fermi level are averaged over about 0.1 eV.", "Our list of phases has no other structure of this formula, so none was compared."], "structure": {"cell": {"a": 6.672, "c": 4.049}, "sites": [["Sc", "3f", 0.4116, 0, 0], ["Ir", "1a", 0, 0, 0], ["Ga", "3g", 0.7598, 0, 0.5], ["Ge", "2d", "1/3", "2/3", 0.5]], "relaxed_in": "r²SCAN", "before_relaxation": {"source": "a calculated one from the Alexandria database", "space_group": "P-62m", "cell": {"a": 6.73, "c": 4.062}, "sites": [["Sc", "3f", 0.411, 0, 0], ["Ir", "1a", 0, 0, 0], ["Ga", "3g", 0.7591, 0, 0.5], ["Ge", "2d", "1/3", "2/3", 0.5]]}}, "values": {"formation_energy_eV_per_atom": -0.851, "energy_above_hull_meV_per_atom": 0, "cohesive_energy_eV_per_atom": 4.79, "band_gap_eV": 0.0, "states_at_fermi_level_per_eV_per_atom": 0.24, "unenhanced_sommerfeld_coefficient_mJ_per_K2_per_mol_of_atoms": 0.58, "density_g_per_cm3": 7.25, "volume_Å3_per_atom": 17.34, "magnetic_order": "none", "formation_energy_with_spin_orbit_eV_per_atom": -0.849, "band_gap_with_spin_orbit_eV": 0.0, "states_at_fermi_level_with_spin_orbit_per_eV_per_atom": 0.25, "dimensions_of_bonding": 3, "is_polar": false, "nearest_neighbours_Å": {"Ir–Ga": 2.58, "Ga–Ge": 2.59, "Sc–Ir": 2.75}, "neighbours": {"Sc": "1 Ir at 2.75 Å, 4 Ge at 2.86 Å, 6 Ga (2 at 3.08 and 4 at 3.13 Å) and 4 Sc at 3.49 Å", "Ir": "6 Ga at 2.58 Å and 3 Sc at 2.75 Å", "Ga": "2 Ir at 2.58 Å, 2 Ge at 2.59 Å, 2 Ga at 2.78 Å and 6 Sc (2 at 3.08 and 4 at 3.13 Å)", "Ge": "3 Ga at 2.59 Å and 6 Sc at 2.86 Å"}, "shortest_distances_of_other_pairs_Å": {"Ge–Ge": 3.85}, "lowest_mixture_of_other_formulas": [{"formula": "ScGe", "space_group": "Cmcm", "share_of_atoms": 0.418, "formation_energy_eV_per_atom": -0.895, "structure_is_from": "the Materials Project"}, {"formula": "Sc2Ir3Ga9", "space_group": "Cmcm", "share_of_atoms": 0.366, "formation_energy_eV_per_atom": -0.663, "structure_is_by_analogy": true}, {"formula": "Sc3IrGa5", "space_group": "P-62m", "share_of_atoms": 0.176, "formation_energy_eV_per_atom": -0.812, "structure_is_by_analogy": true}, {"formula": "ScIrGe", "space_group": "Pnma", "share_of_atoms": 0.039, "formation_energy_eV_per_atom": -1.035, "structure_is_from": "the Materials Project"}], "energy_above_that_mixture_meV_per_atom": -50}, "notes_on_the_results": {"notes": ["The formation energy is relative to hcp Sc (ferromagnetic in r²SCAN, unlike the real metal; the moments lower it by about 40 meV per atom), fcc Ir, α-Ga and diamond Ge.", "The relaxed crystal is itself among the listed phases, one from Alexandria.", "No lower state came from starting with parallel spins."]}, "run_times": {"relaxation_and_ground_state": ["The learned potential PET-MAD, first guess at the structure, which DFT may not use (9 atoms): 14 s on 4 vCPUs (AMD EPYC).", "r²SCAN single point, 5 runs (9 atoms): from 13 s (243 k-points, light settings) to 25 s (768 k-points) on 4 vCPUs (AMD EPYC), summing to 99 s.", "r²SCAN relaxation (9 atoms, 324 k-points, 5 steps): 35 s on 4 vCPUs (AMD EPYC).", "r²SCAN single point with band energies (9 atoms, 360 k-points, bands at 134 k-points): 34 s on 4 vCPUs (AMD EPYC).", "r²SCAN single point with density of states (9 atoms, 175 k-points, 1,400-point k-mesh for the density of states): 23 s on 4 vCPUs (AMD EPYC).", "r²SCAN+SOC single point with density of states (9 atoms, 175 k-points, 1,400-point k-mesh for the density of states): 34 s on 16 vCPUs (AMD EPYC).", "Together these used 23 vCPU-minutes."]}}